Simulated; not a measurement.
{"step": "PtF3* → PtF2* + F*", "face": "PtSi(011)", "about": "Part of a network of reactions for the thermal atomic layer deposition of PtSi on itself. The slab was cut from the crystal at rev-vdW-DF2's lattice (a = 5.657, b = 3.626, c = 5.967 Å), and is 8.2 Å thick, with its lowest 50% of atoms held and Si outermost. In rev-vdW-DF2 it had the lowest surface energy of 37 endings of 9 low-index faces that aren't polar, each in its smallest cell, at chemical potentials midway between those of the film's equilibria with its two neighbouring solids. In rev-vdW-DF2's tests of this slab with Cl, CO and an adatom, a finer k-mesh than the energies' moved an energy of adsorption by up to 0.02 eV (1.4%), and more held layers by 0.11 eV (9.7%), where the percentages are of those energies' mean size.", "method": "Plane-wave PAW DFT in our DFT code. rev-vdW-DF2 made the structures and vibrations, from starts that learned potentials proposed, and r²SCAN+rVV10, optB88-vdW and RPBE are single points on those structures. optB88-vdW is close kin to rev-vdW-DF2, so their agreement shows little, and RPBE has no dispersion, so it binds large fragments too weakly. A star marks what is adsorbed. Each fragment is alone in its cell on a clean face, where a film that grows is crowded and rough. Energies are electronic, with no zero-point energy unless they say so. The slab is Pt48Si48, with its lowest 48 atoms held, in a cell of 1.58 nm² by 25 Å, with a dipole correction. Its k-mesh is 2×2 shifted for structures and 2×2 shifted for energies, which are extrapolated from a Gaussian smearing of 0.2 eV. Each energy had a search for lower electronic states. rev-vdW-DF2's also tested for a magnet, and the other methods have spin only where it found one. Wavenumbers are with the slab held still, so by the reduced mass the stretch of a bond to one of its atoms is too low, by up to about half where that atom is much the lighter. Reactants and products are each at their lowest found, and apart, from runs that aren't among those timed here. Atoms count as bonded within 1.22 times the sum of their covalent radii plus 0.1 Å, and hollows of different stacking aren't told apart.", "search": "The learned potential PET-MAD began 18 scans and 40 guesses with the bonds half made, and refined the lowest, which it also tried at 24 other places. Another learned potential climbed from 32 copies of the lowest tops. DFT tried 4 of the lowest paths, and a lower one may exist. Moves between sites and conformers are taken to be faster than the step. One calculator jumped between all these structures, which is the likely cause of any warning on its trajectory's energy.", "known_errors": ["Against 15 barriers of small molecules on Ru, Rh, Ir and NiAl, derived from measurements (three are those of functionals that match molecular beams, one of them RPBE), the mean absolute error was 0.41 eV (46% of the mean size) in rev-vdW-DF2, 0.50 (55%) in r²SCAN+rVV10, 0.35 (39%) in optB88-vdW and 0.16 (18%) in RPBE. On average rev-vdW-DF2 put the 7 from the gas 0.56 eV (77%) too low, the 5 splittings on the surface 0.29 eV (31%) too low and the 3 recombinations 0.28 eV (22%) too high. In rev-vdW-DF2, 29 differences between them of over 0.2 eV (0.87 on average) were 58% off, and 86% had the right sign. So rev-vdW-DF2 missed our pass mark (0.2 eV and 25%, with differences under 50% off and 85% right in sign). RPBE met it. Trends between faces are barely tested. No measured case had a halogen, a precursor or a large ligand, or was on Mo or a silicide.", "In all 26 whole reactions that were checked against tabulated enthalpies (of metal halides, carbonyls and RuO₄), all four methods put the way from the gaseous precursor to the film too far uphill, by a mean 1.6 to 1.9 eV a molecule (47% to 57% of the mean size). Their spread doesn't show this error, and how it's shared among the steps is unknown.", "A random 162 steps were searched again on PET-MAD alone, about three times as hard and from another seed. In rev-vdW-DF2 its top was over 0.1 eV lower (about 14% of a typical barrier) in 24, and that much higher in 11. Only 10 of the lower ones were converged saddles that lead to the products, and those were at most 0.5 eV lower.", "As a test of the program alone, VASP made r²SCAN+rVV10 single points on the same structures for 1099 steps of smaller fragments without spin. Its barriers differed from our DFT code's by a mean 0.004 eV (0.6% of their mean size), and by at most 0.03."], "outcome": "The top is a saddle that was converged on DFT's forces, with a negative curvature along its mode. DFT relaxations from its two sides gave the structures before and after it. Those could stop at 0.05 eV/Å, so either may be a shelf and no true minimum.", "top_above_the_reactants_eV": {"rev-vdW-DF2": 0.01, "r²SCAN+rVV10": 0.03, "optB88-vdW": 0.0, "RPBE": -0.02, "range": "0.05 eV, of values near zero (0.03 eV without RPBE)"}, "reaction_energy_eV": {"rev-vdW-DF2": -1.18, "r²SCAN+rVV10": -1.17, "optB88-vdW": -1.16, "RPBE": -1.26, "range": "0.10 eV, 8% of their mean size (0.02 eV without RPBE)", "signs": "agree"}, "rates": {"about": "By transition-state theory, at kT/h over the highest in free energy of the top and the two sides, with no tunnelling, diffusion or count of equivalent paths. Where two fragments meet, a constant is per site, and is to be multiplied by both coverages. The adsorbate's atoms vibrate harmonically on a rigid slab, with imaginary modes and those under 50 cm⁻¹ raised to that, which understates the entropy of what is loosely bound.", "°C": [200, 300, 400], "forward": {"rev-vdW-DF2_zero_point_change_to_the_top_eV": -0.01, "rev-vdW-DF2_prefactor_over_the_top_at_300_°C_per_s": "5.2e+12", "log10_rate_constant_per_s": {"rev-vdW-DF2": [12.7, 12.7, 12.7], "r²SCAN+rVV10": [12.5, 12.6, 12.6], "optB88-vdW": [12.8, 12.8, 12.8], "RPBE": [13.0, 13.0, 13.0], "range": [0.5, 0.4, 0.4], "range_without_RPBE": [0.3, 0.2, 0.2]}}, "backward": {"rev-vdW-DF2_zero_point_change_to_the_top_eV": -0.01, "rev-vdW-DF2_prefactor_over_the_top_at_300_°C_per_s": "2.8e+12", "log10_rate_constant_per_s": {"rev-vdW-DF2": [-0.2, 2.1, 3.6], "r²SCAN+rVV10": [-0.2, 2.0, 3.6], "optB88-vdW": [0.1, 2.3, 3.8], "RPBE": [-0.7, 1.7, 3.3], "range": [0.8, 0.6, 0.5], "range_without_RPBE": [0.3, 0.3, 0.2]}}}, "in_rev-vdW-DF2": {"apart": {"PtF3*": "Pt to 1 Pt and 1 Si; F to 1 Si", "PtF2*": "Pt to 1 Pt and 2 Si", "F*": "F to 1 Si"}, "along_the_path": {"before": {"eV_against_the_top_on_the_structures_mesh": -0.01, "parting_Pt1–F2_Å": 2.3, "bonded": "Pt to 1 Pt and 1 Si; F to 1 Si"}, "top": {"eV_against_the_top_on_the_structures_mesh": 0.0, "parting_Pt1–F2_Å": 2.59, "bonded": "Pt to 1 Pt and 1 Si; F to 1 Si"}, "after": {"eV_against_the_top_on_the_structures_mesh": -1.0, "parting_Pt1–F2_Å": 4.32, "bonded": "Pt to 1 Pt and 1 Si; F to 1 Si"}}, "at_the_top": {"bonds_to_the_slab_Å": {"Pt1–Si(s)": [2.26], "Pt1–Pt(s)": [2.79], "F2–Si(s)": [1.64]}, "own_bonds_Å": {"Pt1–F3": 1.95, "Pt1–F4": 1.99}, "bader_charge_e": -1.7, "bader_charges_e": {"Pt1": 0.3, "F2": -0.83, "F3": -0.55, "F4": -0.62}, "work_function_eV": {"clean": 5.07, "with_it": 5.86}, "d_band_centre_of_the_bonded_atoms_when_clean_eV": -3.52, "largest_move_of_a_slab_atom_Å": 0.15, "wavenumbers_cm-1": "59i 37 57 65 108 123 133 150 170 494 502 580", "structure_Å": "Pt1 0.00 0.00 1.60; F2 -2.49 -0.70 1.50; F3 1.92 0.35 1.67; F4 0.04 -1.64 2.73; Pt(s) -0.42 -0.73 -1.06; Si(s) -0.27 1.63 0.06; Si(s) -2.65 -0.92 -0.12"}}, "run_times": ["a search for a fragment's poses with the learned potential PET-MAD (100 atoms): 728 s on 16 vCPUs (AMD EPYC).", "a search for a step's saddles with the learned potential PET-MAD (100 atoms): 1,073 s on 16 vCPUs (AMD EPYC).", "rev-vdW-DF2 search for a saddle and its ends in our DFT code, with the learned potential PET-MAD choosing the steps, 2 runs (100 atoms): 985 to 1,399 s each on 16 vCPUs (AMD EPYC, Intel Xeon).", "rev-vdW-DF2 relaxation of a slab in our DFT code (96 atoms): 43 s on 16 vCPUs (AMD EPYC).", "rev-vdW-DF2 single point on a slab in our DFT code, with a search for lower electronic states, 3 runs (96 to 100 atoms): 25 to 570 s each on 16 vCPUs (AMD EPYC).", "r²SCAN+rVV10 single point on a slab in our DFT code, with a search for lower electronic states, 2 runs (96 to 100 atoms): 137 to 263 s each on 16 vCPUs (AMD EPYC).", "optB88-vdW single point on a slab in our DFT code, with a search for lower electronic states, 2 runs (96 to 100 atoms): 42 to 44 s each on 16 vCPUs (AMD EPYC).", "RPBE single point on a slab in our DFT code, with a search for lower electronic states, 2 runs (96 to 100 atoms): 25 to 43 s each on 16 vCPUs (AMD EPYC).", "searches for saddles and their ends with a learned potential, and not DFT (100 atoms): 8 s on one shared H100.", "rev-vdW-DF2 force constants of an adsorbate by finite differences in our DFT code (100 atoms): 1,599 s on 16 vCPUs (Intel Xeon)."]}